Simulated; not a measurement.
{"formula": "Cu3GaV4O14", "space_group": "P1", "property": "surface energy and work function", "of": {"face": "(0 1 0)", "terminations": ["O, with VO (out of V2O) at 1.50 Å, O at 2.25 Å, O at 2.49 Å, Ga at 2.91 Å and O at 3.19 Å beneath it as cut", "O, with O at 1.33 Å, V (out of V2O) at 1.51 Å, O at 2.36 Å, O at 2.47 Å, Cu at 2.80 Å and O at 3.21 Å beneath it as cut"]}, "method": {"name": "r²SCAN+U (U = 1 eV on V) on a slab", "program": "dft", "known_error": "In our r²SCAN tests on four faces of Fe and Ni, work functions were 0.25 to 1.0 eV too low, and Fe's mean surface energy matched measurement; other magnets' are untested. No slab in those tests had a U."}, "notes": ["The slab was started in the crystal's magnetic order, and no other was tried at the face.", "The surface stress is rough: in our test on one face of a metal, it went from 0.8 to 1.9 N/m with the mesh and the thickness.", "The moments are sizes, for each element's outermost atoms, however deep those lie. Each is within a sphere whose radius is about 0.4 of its atom's shortest bond, so a change in that bond at the face changes the value by that alone.", "The cut isn't flat, but goes round some atoms.", "The cut breaks 9.3 Cu–O (1.92 to 2.28 Å) and 1.9 Ga–O (1.97 Å) bonds per nm², for the two new faces together.", "The slab's two sides differ, so its energy and stress are their means, and any pair of numbers is in the order of the terminations.", "With a U, the d or f electrons at a face may have several states, and no other was sought.", "The slab is bare and stoichiometric. A learned potential (PET-OMat) chose its cut and starting positions, from which r²SCAN+U relaxed it, with its middle held. A reconstruction may have been missed, and no other thickness was tried.", "The remaining notes are on the crystal's structure and ground state.", "r²SCAN binds monovalent Cu in oxides too weakly against divalent Cu and the metal, by about 0.1 eV for each Cu atom in our test against measurement. So it makes Cu₂O unstable against CuO and Cu, though the real one is stable.", "r²SCAN+U can choose the wrong magnetic order, or give one to a crystal that really has none."], "caution": "The crystal's structure or ground state is in some doubt; see the notes after the results.", "values": {"mean_surface_energy_J_per_m2": 0.7, "work_function_eV": [7.11, 7.12], "mean_tensile_surface_stress_averaged_over_directions_N_per_m": 0.4, "outer_atoms_move_out_from_slab_middle_A": [{"O": -0.04}, {"O": 0.0}], "moment_within_spheres_of_topmost_atoms_μB": [{"Cu": 0.43}, {"Cu": 0.51}], "their_moment_within_spheres_in_the_crystal_μB": [{"Cu": 0.56}, {"Cu": 0.5}]}, "structure": {"cell": {"a": 5.477, "b": 5.555, "c": 10.065, "alpha": 104.14, "beta": 102.86, "gamma": 94.17}, "sites": [["Cu", "1a", 0, 0, 0], ["Cu", "1a", 0.1589, 0.867, 0.5048], ["Cu", "1a", 0.634, 0.6257, 0.5343], ["Ga", "1a", 0.801, 0.495, 0.0376], ["V", "1a", 0.3884, 0.7614, 0.221], ["V", "1a", 0.3914, 0.7104, 0.8055], ["V", "1a", 0.8562, 0.2403, 0.3058], ["V", "1a", 0.9061, 0.2364, 0.7251], ["O", "1a", 0.0563, 0.0823, 0.387], ["O", "1a", 0.0854, 0.7495, 0.1135], ["O", "1a", 0.249, 0.9233, 0.8932], ["O", "1a", 0.2063, 0.4161, 0.7661], ["O", "1a", 0.3764, 0.7093, 0.3784], ["O", "1a", 0.4126, 0.7769, 0.6486], ["O", "1a", 0.5471, 0.061, 0.2522], ["O", "1a", 0.5445, 0.548, 0.1339], ["O", "1a", 0.683, 0.7003, 0.9135], ["O", "1a", 0.6929, 0.3711, 0.6353], ["O", "1a", 0.8575, 0.5237, 0.4155], ["O", "1a", 0.8356, 0.2249, 0.8885], ["O", "1a", 0.9205, 0.9495, 0.623], ["O", "1a", 0.9429, 0.2753, 0.1531]], "relaxed_in": "r²SCAN+U (U = 1 eV on V)", "starting_structure": "a guess, made by putting other elements into another crystal's structure, and relaxing or resizing it with learned potentials", "slab": {"atoms": 44, "thickness_A": 10.7, "surface_cell": {"a": 5.48, "b": 10.07, "gamma": 77.1}}}, "ground_state": {"method": "r²SCAN+U", "program": "dft", "energy_above_hull_meV_per_atom": 3, "magnetic_order": "ferromagnetic"}, "notes_on_the_results": {"notes": ["The remaining notes are on the crystal's structure and ground state.", "The crystal comes out as a metal with its U, which suits insulators: a U favours moments, and an order of charges or orbitals that would open a gap can be missed."]}, "run_times": {"this_property": ["The learned potential PET-OMat, first guess at the structure, which DFT may not use (22 atoms): 26 s on 4 vCPUs (AMD EPYC).", "The learned potential PET-OMat, screening and relaxations of candidate slabs, 3 runs (at most 96 atoms): from 7.3 min (1 face) to 12 min (14 faces) on 16 vCPUs (AMD EPYC), summing to 28 min.", "r²SCAN+U relaxation in a fixed cell, 3 runs (44 atoms, spin-polarised, cell with vacuum): from 2.0 min (28 k-points, 5 steps) to 4.5 min (49 k-points, 7 steps) on 16 vCPUs (AMD EPYC), summing to 9.2 min.", "r²SCAN+U single point, 6 runs (spin-polarised): from 2.3 min to 11 min (both of those: 44 atoms, 60 k-points, cell with vacuum) on 16 vCPUs, summing to 30 min.", "Together these used 18 vCPU-hours.", "These runs were for 3 cuts of its faces together."]}}